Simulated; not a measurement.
{"material": "amorphous SiO₂/largely crystalline HfO₂ with an oxide layer of 75% Mo and 25% Ba", "family": "dipole layers between amorphous silica and largely crystalline hafnia", "design": {"dopant": "Mo", "codopant": "Ba", "share": 25}, "added_cations_1e14_per_cm2": {"Ba": 1.81, "Mo": 5.44}, "method": "Learned potentials made this structure. NEP89 quenched the two films, and PET-MAD relaxed them, and then, with every mass set to 25 u, melted the middle of the stack at 5000 K, held it at 3200 K for 4.5 ps, cooled it to 1400 K in 9 ps and then to 100 K, and relaxed it. r²SCAN at 500 eV (PAW, Γ point, dipole correction) then relaxed it for up to 12 steps, towards 0.12 eV/Å. Atoms tagged 0 stayed where the potentials put them, and those tagged 2 moved as one body. The undoped stacks' and crystalline oxides' values were calculated beforehand in the DFT code, with the same PAW files. A threshold shift is the vacuum step of a blank, which is the same stack with a layer of HfO₂, less this stack's.", "check_against_measurements": "This method missed its check: for six elements, differences between mean shifts were 0.32 V off, where 0.25 was allowed and predicting no change gives 0.44. That supports a large change's direction, and not its size. The other quantities are unchecked. No measured shift was compared for Ba. No measured shift was compared for Mo.", "limits": "There is no silicon channel, gate metal or fixed charge, and the layer was put at the interface by hand. The potentials have no explicit long-range electrostatics. PET-MAD's energies favour large dipoles more than r²SCAN's do, so it probably exaggerates differences between layers. The slab's free faces can set its gap. The melt's height is fixed by an assumed volume for each oxide, which the added thickness mostly repeats.", "note": "This is one small glass. Its step scatters from glass to glass by 0.6 to 1.2 V, depending on the layer, so only the mean of many is a prediction. A state's shares are as the DFT code divides it among the atoms, and another division would give other shares.", "zero_of_the_shifts": "The blank only adds HfO₂ to HfO₂, which should shift nothing, yet its vacuum step lies 0.26 ± 0.05 V from that of the stack with no layer, for an unknown cause. So the zero of these shifts is unsure by about that much, and those from the blank were mostly more negative than the measured ones.", "threshold_shift_of_all_cells_V": {"mean": -0.727, "standard_error": 0.089, "cells": 125, "mean_from_the_stack_with_no_layer": -0.458}, "r2SCAN": {"vacuum_step_hafnia_less_silica_eV": -0.143, "slab_gap_eV": 2.911, "highest_filled_state_shares": {"O": 0.96, "Si": 0.0, "Hf": 0.04, "Mo": 0.0, "Ba": 0.0}, "lowest_empty_state_shares": {"O": 0.37, "Si": 0.0, "Hf": 0.03, "Mo": 0.59, "Ba": 0.0}, "threshold_shift_V": -1.382, "largest_force_left_eV_per_angstrom": 0.082, "dopants": {"Ba": {"effective_coordination_number": 5.74, "oxygen_bond_angstrom": 2.707, "share_of_its_oxygens_on_Si": 0.4, "share_of_its_oxygens_on_Hf": 0.0}, "Mo": {"effective_coordination_number": 3.93, "oxygen_bond_angstrom": 1.783, "share_of_its_oxygens_on_Si": 0.04, "share_of_its_oxygens_on_Hf": 0.56}}, "Si_O_Si_bridges": 47, "oxygens_on_one_Si": 2, "O_O_bonds": 0}, "structure_from_the_learned_potentials": {"cell_angstrom": [10.5, 10.5, 31.0], "elements": "O Si Si O O O Si O O O O Si O Si Si O Si Si O O O Si Si O O O O O O O O O Si O O O Si Si O O O Si O O O O Si O Si O Si O O O O Si O O Si Si O O Si Si O O Si O Si O O O Hf O O Hf O O Hf O O O Hf Hf Hf O O Hf O O Hf O O Hf O O O Hf O O O O O O Hf Hf O O O O O O O O O O O Hf Hf O O O O O O Hf Hf O O Hf O O Hf Hf Hf O O O O Hf O Hf Hf Hf O O O O O O O O O O Mo Mo Mo O Mo Mo O Mo O O O O O Ba O Ba O O", "tags": "1101111001111010111110111011011110010100000000110000011001111100100100001221221122211221221112221111111221112112122212211121221222112222211112211111111111111111111111111111", "positions_angstrom": [[1.74, 2.663, 9.786], [1.816, 8.108, 9.594], [0.545, 3.571, 9.079], [10.444, 2.674, 12.979], [10.358, 4.397, 10.294], [1.633, 2.949, 15.769], [4.688, 2.905, 12.955], [4.433, 6.752, 5.492], [5.133, 9.379, 5.988], [8.325, 9.744, 10.654], [4.859, 5.511, 9.726], [9.578, 5.576, 11.06], [9.709, 1.448, 10.51], [8.955, 9.348, 7.128], [5.446, 10.353, 12.369], [5.259, 4.156, 5.548], [0.224, 8.009, 12.008], [8.329, 9.668, 12.267], [6.046, 1.423, 15.651], [4.375, 1.873, 9.859], [8.417, 5.045, 12.096], [8.358, 6.497, 8.382], [2.719, 9.685, 11.86], [5.87, 3.986, 12.604], [3.44, 3.105, 11.916], [4.256, 7.725, 7.929], [8.878, 6.503, 9.927], [0.121, 6.358, 12.094], [6.817, 6.023, 8.305], [5.286, 1.4, 12.813], [9.295, 8.417, 12.658], [6.834, 9.672, 12.876], [5.661, 0.876, 9.576], [9.848, 2.943, 8.104], [9.446, 10.3, 8.342], [4.07, 9.559, 12.755], [4.066, 5.213, 5.926], [2.967, 2.103, 10.711], [5.896, 3.523, 7.958], [5.955, 1.586, 6.032], [10.474, 4.151, 5.815], [6.244, 3.152, 6.412], [1.408, 8.662, 8.165], [2.59, 8.597, 5.924], [10.284, 9.016, 6.203], [8.441, 7.936, 7.702], [7.25, 3.921, 11.776], [7.919, 2.504, 12.077], [6.064, 0.06, 6.646], [7.864, 3.404, 6.226], [1.165, 8.214, 6.632], [2.559, 4.74, 5.478], [1.379, 4.453, 7.981], [7.268, 1.289, 9.45], [2.437, 0.743, 11.485], [1.242, 4.994, 6.43], [0.971, 6.608, 6.461], [2.462, 6.616, 9.478], [9.424, 1.874, 12.093], [8.695, 0.483, 9.651], [5.544, 10.284, 10.754], [7.011, 4.099, 10.193], [9.262, 3.897, 6.89], [3.867, 6.323, 8.719], [2.907, 8.955, 10.427], [5.434, 0.229, 8.146], [4.122, 8.143, 6.331], [0.426, 8.212, 10.42], [6.134, 4.733, 9.019], [9.126, 5.378, 7.532], [7.634, 10.082, 6.489], [3.843, 5.244, 7.525], [3.889, 2.216, 20.169], [5.573, 7.61, 23.705], [5.572, 10.333, 23.512], [0.165, 2.183, 20.129], [9.072, 7.609, 23.704], [7.324, 5.123, 25.466], [9.094, 4.791, 21.374], [5.578, 3.443, 19.698], [9.075, 10.332, 23.512], [0.322, 2.682, 25.517], [9.072, 3.83, 25.093], [7.291, 7.402, 20.109], [7.319, 2.194, 20.165], [3.822, 5.124, 25.467], [9.071, 2.358, 23.704], [0.211, 7.5, 20.175], [3.822, 7.932, 25.519], [7.322, 2.682, 25.522], [9.028, 10.072, 21.413], [0.29, 0.985, 21.868], [7.26, 6.226, 21.856], [9.074, 9.079, 25.095], [0.323, 7.931, 25.518], [0.323, 10.374, 25.469], [7.459, 5.657, 15.128], [2.264, 4.944, 21.351], [9.081, 0.912, 19.938], [7.336, 8.913, 21.553], [3.092, 4.13, 19.487], [9.039, 6.222, 19.981], [0.237, 8.969, 21.612], [0.322, 5.124, 25.467], [2.073, 3.829, 25.093], [4.788, 4.889, 18.238], [3.778, 9.068, 21.277], [8.998, 3.41, 19.865], [7.322, 10.372, 25.469], [3.786, 0.954, 21.882], [7.34, 0.959, 21.851], [9.074, 5.083, 23.509], [3.836, 6.149, 21.814], [2.073, 10.332, 23.512], [5.573, 5.084, 23.511], [5.573, 2.358, 23.706], [9.024, 8.713, 19.643], [5.573, 3.83, 25.094], [7.322, 6.494, 23.993], [1.308, 5.792, 19.519], [4.196, 3.157, 14.48], [5.411, 6.358, 16.914], [2.073, 2.358, 23.704], [0.869, 3.08, 18.376], [3.823, 2.682, 25.52], [3.822, 1.243, 23.995], [5.574, 4.832, 21.418], [7.323, 7.931, 25.521], [2.072, 5.083, 23.51], [2.073, 9.079, 25.094], [0.425, 6.248, 21.842], [5.924, 5.894, 19.675], [0.322, 6.494, 23.992], [5.574, 9.08, 25.095], [0.321, 1.243, 23.994], [2.072, 7.61, 23.702], [3.822, 10.373, 25.47], [2.052, 1.188, 19.966], [0.514, 3.71, 21.388], [2.014, 10.176, 21.397], [9.169, 0.427, 12.873], [7.322, 1.244, 23.995], [3.822, 6.494, 23.993], [5.575, 10.048, 21.411], [8.962, 7.713, 15.944], [3.016, 4.851, 17.017], [7.519, 7.646, 17.928], [3.747, 9.474, 18.015], [0.296, 7.848, 17.998], [0.318, 5.365, 16.956], [7.286, 3.691, 21.634], [6.16, 3.936, 17.018], [3.85, 3.56, 21.717], [2.915, 0.678, 15.44], [3.263, 2.296, 15.892], [1.518, 4.706, 18.002], [7.066, 2.45, 16.565], [5.526, 0.954, 20.003], [6.868, 6.988, 16.094], [3.76, 8.404, 19.313], [3.674, 6.76, 18.751], [9.247, 8.51, 17.519], [6.292, 8.209, 15.088], [3.862, 2.355, 17.57], [1.457, 8.908, 12.653], [9.419, 10.182, 17.101], [7.376, 1.698, 18.131], [0.146, 0.898, 15.085], [8.627, 2.698, 15.712], [9.837, 4.783, 14.591], [5.606, 8.609, 19.791], [1.923, 8.68, 19.857]]}, "structure_after_r2SCAN": {"cell_angstrom": [10.5, 10.5, 31.0], "elements": "O Si Si O O O Si O O O O Si O Si Si O Si Si O O O Si Si O O O O O O O O O Si O O O Si Si O O O Si O O O O Si O Si O Si O O O O Si O O Si Si O O Si Si O O Si O Si O O O Hf O O Hf O O Hf O O O Hf Hf Hf O O Hf O O Hf O O Hf O O O Hf O O O O O O Hf Hf O O O O O O O O O O O Hf Hf O O O O O O Hf Hf O O Hf O O Hf Hf Hf O O O O Hf O Hf Hf Hf O O O O O O O O O O Mo Mo Mo O Mo Mo O Mo O O O O O Ba O Ba O O", "tags": "1101111001111010111110111011011110010100000000110000011001111100100100001221221122211221221112221111111221112112122212211121221222112222211112211111111111111111111111111111", "positions_angstrom": [[1.755, 2.675, 9.792], [1.824, 8.113, 9.594], [0.545, 3.571, 9.079], [10.609, 2.578, 12.89], [10.37, 4.404, 10.287], [1.843, 2.734, 15.775], [4.759, 2.89, 12.939], [4.433, 6.752, 5.492], [5.133, 9.379, 5.988], [8.337, 9.727, 10.655], [4.857, 5.507, 9.722], [9.602, 5.594, 11.049], [9.734, 1.419, 10.488], [8.955, 9.348, 7.128], [5.471, 10.329, 12.345], [5.259, 4.156, 5.548], [0.245, 8.016, 12.004], [8.346, 9.653, 12.27], [6.246, 1.23, 15.567], [4.388, 1.864, 9.868], [8.46, 5.063, 12.088], [8.358, 6.497, 8.382], [2.746, 9.685, 11.846], [5.926, 3.977, 12.574], [3.479, 3.096, 11.931], [4.256, 7.725, 7.929], [8.902, 6.52, 9.916], [0.174, 6.366, 12.061], [6.817, 6.023, 8.305], [5.344, 1.387, 12.736], [9.315, 8.403, 12.65], [6.85, 9.653, 12.86], [5.666, 0.859, 9.584], [9.848, 2.943, 8.104], [9.446, 10.3, 8.342], [4.091, 9.547, 12.737], [4.066, 5.213, 5.926], [2.98, 2.111, 10.723], [5.896, 3.523, 7.958], [5.955, 1.586, 6.032], [10.474, 4.151, 5.815], [6.244, 3.152, 6.412], [1.408, 8.662, 8.165], [2.59, 8.597, 5.924], [10.284, 9.016, 6.203], [8.441, 7.936, 7.702], [7.314, 3.93, 11.764], [8.016, 2.532, 12.077], [6.064, 0.06, 6.646], [7.864, 3.404, 6.226], [1.165, 8.214, 6.632], [2.559, 4.74, 5.478], [1.379, 4.453, 7.981], [7.273, 1.275, 9.46], [2.454, 0.741, 11.481], [1.242, 4.994, 6.43], [0.971, 6.608, 6.461], [2.459, 6.618, 9.471], [9.49, 1.84, 12.076], [8.698, 0.465, 9.656], [5.549, 10.237, 10.727], [7.038, 4.106, 10.18], [9.262, 3.897, 6.89], [3.867, 6.323, 8.719], [2.925, 8.955, 10.414], [5.434, 0.229, 8.146], [4.122, 8.143, 6.331], [0.438, 8.242, 10.419], [6.134, 4.733, 9.019], [9.126, 5.378, 7.532], [7.634, 10.082, 6.489], [3.843, 5.244, 7.525], [4.249, 2.047, 20.054], [5.945, 7.427, 23.622], [5.944, 10.15, 23.428], [0.523, 2.031, 20.058], [9.444, 7.426, 23.62], [7.696, 4.94, 25.383], [9.454, 4.643, 21.288], [5.94, 3.301, 19.572], [9.447, 10.15, 23.428], [0.694, 2.5, 25.433], [9.445, 3.648, 25.01], [7.66, 7.26, 20.035], [7.685, 2.041, 20.068], [4.194, 4.941, 25.383], [9.443, 2.176, 23.62], [0.588, 7.344, 20.106], [4.194, 7.749, 25.435], [7.694, 2.499, 25.438], [9.396, 9.922, 21.334], [0.646, 0.824, 21.779], [7.643, 6.057, 21.768], [9.446, 8.897, 25.012], [0.695, 7.749, 25.434], [0.696, 10.191, 25.385], [7.936, 5.555, 15.131], [2.641, 4.776, 21.273], [9.432, 0.771, 19.852], [7.703, 8.751, 21.476], [3.479, 3.998, 19.399], [9.41, 6.084, 19.897], [0.61, 8.812, 21.535], [0.694, 4.941, 25.383], [2.445, 3.647, 25.009], [5.176, 4.775, 18.166], [4.148, 8.907, 21.181], [9.358, 3.27, 19.783], [7.694, 10.19, 25.385], [4.157, 0.788, 21.785], [7.701, 0.794, 21.76], [9.446, 4.9, 23.425], [4.204, 5.982, 21.725], [2.446, 10.15, 23.428], [5.945, 4.901, 23.427], [5.945, 2.176, 23.622], [9.409, 8.582, 19.573], [5.945, 3.647, 25.01], [7.694, 6.312, 23.909], [1.705, 5.655, 19.434], [4.339, 3.096, 14.478], [5.867, 6.224, 16.858], [2.445, 2.175, 23.62], [1.218, 2.982, 18.332], [4.195, 2.5, 25.436], [4.194, 1.06, 23.911], [5.941, 4.665, 21.338], [7.695, 7.749, 25.437], [2.444, 4.901, 23.426], [2.445, 8.897, 25.01], [0.786, 6.083, 21.753], [6.302, 5.76, 19.608], [0.694, 6.311, 23.909], [5.946, 8.897, 25.012], [0.693, 1.061, 23.91], [2.444, 7.427, 23.618], [4.195, 10.191, 25.386], [2.406, 1.041, 19.89], [0.886, 3.558, 21.295], [2.382, 10.018, 21.317], [9.195, 0.41, 12.859], [7.694, 1.061, 23.911], [4.194, 6.312, 23.909], [5.944, 9.899, 21.328], [9.31, 7.764, 15.86], [3.434, 4.587, 16.927], [7.912, 7.574, 17.854], [4.098, 9.33, 17.925], [0.658, 7.681, 17.929], [0.764, 5.268, 16.858], [7.638, 3.517, 21.537], [6.395, 3.744, 16.854], [4.222, 3.391, 21.614], [3.18, 0.539, 15.295], [3.497, 2.119, 15.883], [1.918, 4.566, 17.929], [7.313, 2.261, 16.428], [5.896, 0.807, 19.912], [7.293, 6.911, 16.033], [4.128, 8.257, 19.219], [4.046, 6.612, 18.632], [9.648, 8.441, 17.486], [6.639, 8.054, 14.983], [4.065, 2.014, 17.558], [1.479, 8.92, 12.647], [9.926, 10.12, 17.145], [7.695, 1.567, 18.003], [0.411, 0.697, 14.979], [8.848, 2.495, 15.526], [10.224, 4.59, 14.551], [5.968, 8.472, 19.7], [2.302, 8.53, 19.774]]}, "run_times": ["melt and quench of 2 cells with the learned potential PET-MAD, 64 runs (172 atoms): 2,215 to 5,011 s each on 4 vCPUs (AMD EPYC, Intel Xeon).", "r²SCAN relaxation, 128 runs (172 atoms): 112 to 2,247 s each on 16 vCPUs (AMD EPYC, Intel Xeon).", "HSE06 single point, 4 runs (172 atoms): 556 to 752 s each on 16 vCPUs (AMD EPYC, Intel Xeon)."]}